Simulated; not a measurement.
{"fragment": "cyclo[C(C)CHCHCHCHCH]", "formula": "C7H5", "face": "Mo(110)", "about": "Part of a network of reactions for the thermal atomic layer deposition of Mo on itself. The slab was cut from the crystal at rev-vdW-DF2's lattice (a = 3.149 Å), and is 6.7 Å thick, with its lowest 50% of atoms held. In rev-vdW-DF2's tests of this slab with Cl, CO and an adatom, a finer k-mesh than the energies' moved an energy of adsorption by up to 0.03 eV (1.5%), a wider cell (where the site was the same) by 0.02 eV (0.8%), and more held layers by 0.02 eV (0.9%), where the percentages are of those energies' mean size. ", "method": "Plane-wave PAW DFT. rev-vdW-DF2 made the structures and vibrations, from starts that learned potentials proposed, and r²SCAN+rVV10, optB88-vdW and RPBE are single points on those structures. optB88-vdW is close kin to rev-vdW-DF2, so their agreement shows little, and RPBE has no dispersion, so it binds large fragments too weakly. A star marks what is adsorbed. Each fragment is alone in its cell on a clean face, where a film that grows is crowded and rough. Energies are electronic, with no zero-point energy unless they say so. The slab is Mo64, with its lowest 32 atoms held, in a cell of 1.12 nm² by 22.5 Å, with a dipole correction. Its k-mesh is 2×2 shifted for structures and 3×3 for energies, which are extrapolated from a Gaussian smearing of 0.2 eV. Each energy had a search for lower electronic states. rev-vdW-DF2's also tested for a magnet, and the other methods have spin only where it found one. Free molecules and solids were relaxed in rev-vdW-DF2 too, in cells and meshes of their own, and each method has one cutoff for them and the slab. Atoms count as bonded within 1.22 times the sum of their covalent radii plus 0.1 Å, and hollows of different stacking aren't told apart. Wavenumbers are with the slab held still, so by the reduced mass the stretch of a bond to one of its atoms is too low, by up to about half where that atom is much the lighter.", "search": "The learned potential PET-MAD relaxed 112 starts, which were made by docking it at random sites. It then tried 96 changes to the lowest. Another learned potential relaxed 144 more starts. DFT relaxed 5 of the proposed structures.", "known_errors": ["Against 9 binding energies of H, O and small molecules on Ru, Rh and Ir, derived from measurements, the mean absolute error was 0.33 eV (29% of the mean size) in rev-vdW-DF2, 0.49 (43%) in r²SCAN+rVV10, 0.33 (29%) in optB88-vdW and 0.29 (25%) in RPBE. In rev-vdW-DF2, all of them were too strong. RPBE's error is mostly that of NH₃ and two alkanes, which it binds too weakly or not at all. In rev-vdW-DF2, 7 differences between them of over 0.2 eV (0.61 on average) were 25% off, and 100% had the right sign. So rev-vdW-DF2 missed our pass mark (0.2 eV and 25%, with differences under 50% off and 85% right in sign). Trends between faces are barely tested. No measured case had a halogen, a precursor or a large ligand, or was on Mo or a compound.", "A random 75 early fragments were searched again, about three times as hard and from another seed. In rev-vdW-DF2 that found a state over 0.1 eV lower (3% of a mean formation energy) in 6 of them, by at most 0.8 eV. The larger ones among them had had about 50 to 65 starts on PET-MAD, where later ones have 112."], "first_starts_that_became_something_else_on_PET-MAD": {"cyclo[C(C)CHCCHCHCH]* + H*": 5, "cyclo[C(C)CCHCHCHCH]* + H*": 4, "cyclo[C(C)CHCHCCHCH]* + H*": 2, "cyclo[C(C)CHCCCHCH]* + 2 H*": 1}, "formation_energy_eV": {"reaction": "7 CH4(g) → cyclo[C(C)CHCHCHCHCH]* + 11.5 H2(g)", "rev-vdW-DF2": 5.26, "r²SCAN+rVV10": 6.05, "optB88-vdW": 5.43, "RPBE": 7.8, "range": "2.54 eV, 41% of their mean size (0.79 eV without RPBE)", "signs": "agree"}, "in_rev-vdW-DF2": {"bonded": "C to 3 Mo (×2); C to 1 Mo (×3); C to 2 Mo (×2)", "bonds_to_the_slab_Å": {"C1–Mo(s)": [2.1, 2.13, 2.18], "C2–Mo(s)": [2.13], "C3–Mo(s)": [2.43, 2.47], "C5–Mo(s)": [2.35], "C7–Mo(s)": [2.57, 2.59], "C9–Mo(s)": [2.21], "C11–Mo(s)": [2.42, 2.65, 2.68]}, "own_bonds_Å": {"C1–C2": 1.47, "C2–C3": 1.47, "C3–C5": 1.46, "C5–C7": 1.44, "C7–C9": 1.45, "C2–C11": 1.46, "C9–C11": 1.47}, "bader_charge_e": -1.76, "bader_charges_e": {"C1": -0.82, "C2": -0.11, "C3": -0.25, "C5": -0.18, "C7": -0.17, "C9": -0.19, "C11": -0.23}, "work_function_eV": {"clean": 4.84, "with_it": 4.38}, "d_band_centre_of_the_bonded_atoms_when_clean_eV": -0.21, "largest_move_of_a_slab_atom_Å": 0.19, "wavenumbers_cm-1": "136 170 209 223 291 311 455 481 498 541 546 562 673 689 706 784 823 858 886 898 940 995 1047 1100 1123 1161 1270 1298 1302 1352 1375 2781 2808 3058 3065 3077", "poses_and_their_eV_above_it_on_the_structures_mesh": [["C to 3 Mo (×2); C to 1 Mo (×3); C to 2 Mo (×2)", 0.0], ["C to 3 Mo; C to 2 Mo (×4); C to 1 Mo (×2)", 0.13], ["C to 3 Mo; C to 2 Mo (×3); C to 1 Mo (×3)", 0.23], ["C to 3 Mo; C to 1 Mo (×4); C to 2 Mo (×2)", 0.29]], "structure_Å": "C1 0.00 0.00 1.39; C2 1.12 0.67 2.05; C3 1.20 2.14 1.98; H4 0.25 2.67 2.19; C5 2.44 2.87 2.25; H6 2.38 3.83 2.77; C7 3.67 2.13 2.33; H8 4.54 2.62 2.78; C9 3.68 0.68 2.31; H10 4.44 0.15 2.88; C11 2.42 0.00 2.00; H12 2.38 -1.10 2.21; Mo(s) -0.37 -1.65 0.14; Mo(s) -1.41 0.88 0.06; Mo(s) 1.43 0.82 -0.04; Mo(s) 0.43 3.42 0.02; Mo(s) 3.24 3.35 0.09; Mo(s) 4.20 0.84 0.18; Mo(s) 2.44 -1.77 0.03"}, "run_times": ["a search for a fragment's poses with the learned potential PET-MAD (76 atoms): 647 s on 16 vCPUs (AMD EPYC).", "relaxations with a learned potential, and not DFT (76 atoms): 17 s on one shared H100.", "rev-vdW-DF2 relaxation of a slab, 6 runs (64 to 76 atoms): 29 to 299 s each on 16 vCPUs (AMD EPYC).", "rev-vdW-DF2 single point on a slab, with a search for lower electronic states, 3 runs (64 to 76 atoms): 19 to 393 s each on 16 vCPUs (AMD EPYC).", "r²SCAN+rVV10 single point on a slab, with a search for lower electronic states, 2 runs (64 to 76 atoms): 123 to 207 s each on 16 vCPUs (AMD EPYC).", "optB88-vdW single point on a slab, with a search for lower electronic states, 2 runs (64 to 76 atoms): 37 to 61 s each on 16 vCPUs (AMD EPYC).", "RPBE single point on a slab, with a search for lower electronic states, 2 runs (64 to 76 atoms): 32 to 48 s each on 16 vCPUs (AMD EPYC).", "rev-vdW-DF2 force constants of an adsorbate by finite differences in the DFT code, 2 runs (76 atoms): 700 to 753 s each on 16 vCPUs (AMD EPYC)."]}